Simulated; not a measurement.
{"stack": "monoclinic HfO₂(010) between TiN(001) electrodes with 7.5 more O per nm²", "model": "The clean cell has 304 atoms and an area of 107 Å², with sides of 10.6 and 10.7 Å. It repeats the electrode and the oxide with no vacuum, so it's a shorted capacitor with two interfaces, whose outer planes of metal are 21.9 Å apart. The electrode is 5 atomic planes of rock-salt TiN(001). It's strained by +2.5% and −3.0% in the plane, to fit the oxide, which has r²SCAN's lattice. The oxide has 8 O atoms beyond its formula for each interface. From interface 1 to 2, its planes of 8 cations have 16, 16, 16, 16, 16, 16, 16 and 16 O atoms before, between and after them. The learned potential PET-MAD annealed its faces from 2200 K, with springs that kept the electrode whole and the layers from mixing. r²SCAN took the lowest of 3 such stacks, tried 14 local disturbances on it (none of the last round lowered it by over 0.06 eV), and relaxed its atoms and period. It is one model, and a real interface has many structures.", "method": "Plane-wave PAW DFT, with waves that fade out about a cutoff of 510 eV and end at 561, a shifted 2×2×1 k-mesh and 0.2 eV of Gaussian smearing, extrapolated to none. The meta-GGA r²SCAN relaxed all the atoms. The screened hybrid HSE06, the meta-GGA LAK and the GGA PBEsol are single points on its structures. Each functional's last run had a search for lower electronic states, and a free spin unless a note says otherwise. A hybrid gives the oxide the widest gap of these, and is the least suited to the metal. The edges of monoclinic HfO₂ are its own crystal's, unstrained, over the whole zone and with r²SCAN's shift from spin–orbit coupling. The edges are lined up by the potential at the oxide's inner atoms, and followed along its slope to 2 Å from the metal's outer plane.", "known_errors": "Against 10 measured barriers for electrons, in stacks with stoichiometric interfaces, HSE06 was 1.34 eV off on average (42% of their size), mostly too low. That failed our check, as it did no better between like cases than predicting no change. Against 8 measured barriers for electrons, in stacks with oxidised interfaces, HSE06 was 0.80 eV off on average (25% of their size), mostly too low. That failed our check, as it did no better between like cases than predicting no change. A defect's shift of the barrier had the measured sign in 9 of 9 cases in HSE06, as a median over sites, though 7 of those medians were under 0.1 eV. No formation energy or size of a shift was checked.", "barriers_from_the_fermi_level_eV": {"interface 1": {"electrons": {"HSE06": 2.23, "LAK": 2.04, "r²SCAN": 1.93, "PBEsol": 1.67}, "holes": {"HSE06": 3.45, "LAK": 2.76, "r²SCAN": 2.65, "PBEsol": 2.3}}, "interface 2": {"electrons": {"HSE06": 2.23, "LAK": 2.04, "r²SCAN": 1.93, "PBEsol": 1.68}, "holes": {"HSE06": 3.45, "LAK": 2.76, "r²SCAN": 2.65, "PBEsol": 2.3}}}, "rise_of_an_electron's_energy_towards_interface_2_eV_per_nm": {"HSE06": {"monoclinic HfO₂(010)": 0.0}, "LAK": {"monoclinic HfO₂(010)": 0.0}, "r²SCAN": {"monoclinic HfO₂(010)": 0.0}, "PBEsol": {"monoclinic HfO₂(010)": 0.0}}, "bader_electrons_gained_by_the_electrode_per_nm2_of_interface": {"HSE06": -8.56, "LAK": -8.46, "r²SCAN": -8.27, "PBEsol": -7.86}, "states_at_the_fermi_level_per_eV_and_oxide_atom_by_distance_from_interface_1": {"HSE06": {"3 Å": 0.015, "5 Å": 0.0, "8 Å": 0.0, "11 Å": 0.0, "14 Å": 0.0, "17 Å": 0.0, "19 Å": 0.016}, "LAK": {"3 Å": 0.021, "5 Å": 0.0, "8 Å": 0.0, "11 Å": 0.0, "14 Å": 0.0, "17 Å": 0.0, "19 Å": 0.022}, "r²SCAN": {"3 Å": 0.022, "5 Å": 0.0, "8 Å": 0.0, "11 Å": 0.0, "14 Å": 0.0, "17 Å": 0.0, "19 Å": 0.023}, "PBEsol": {"3 Å": 0.025, "5 Å": 0.001, "8 Å": 0.0, "11 Å": 0.0, "14 Å": 0.0, "17 Å": 0.001, "19 Å": 0.026}}, "bonds_from_the_electrode_to_the_oxide_in_r²SCAN": {"interface 1": {"Ti–O": {"per_nm2": 22.5, "mean_angstrom": 1.97}}, "interface 2": {"Ti–O": {"per_nm2": 22.5, "mean_angstrom": 1.97}}}, "structure_in_r²SCAN": {"lattice_angstrom": [[10.59, 0.0, 0.0], [3.613, 10.088, 0.0], [0.171, -0.682, 30.78]], "atoms_angstrom": ["N 6.59 9.70 0.35", "N 4.27 7.98 0.34", "N 10.71 8.89 0.26", "N 8.30 7.23 0.16", "N 5.96 5.48 0.24", "N 3.60 3.85 0.30", "Ti 8.71 9.28 -0.56", "Ti 6.25 7.75 -0.53", "Ti 3.90 5.97 0.05", "N 12.44 6.37 0.27", "N 10.10 4.83 0.22", "N 7.58 3.09 0.33", "N 5.31 1.43 0.36", "Ti 12.76 8.48 0.04", "Ti 10.41 6.81 -0.64", "Ti 8.03 5.02 -0.35", "Ti 5.60 3.51 -0.32", "Ti 3.30 1.72 0.17", "Ti 1.03 -0.13 -0.22", "N 11.82 2.17 0.32", "N 9.59 0.37 0.34", "Ti 12.17 4.24 0.03", "Ti 10.07 2.08 -0.74", "Ti 7.30 0.97 -0.08", "N 8.65 9.30 2.37", "N 6.30 7.61 2.39", "N 3.91 5.95 2.31", "Ti 6.61 9.68 2.33", "Ti 4.25 8.04 2.37", "N 12.75 8.47 2.33", "N 10.36 6.80 2.38", "N 8.03 5.14 2.30", "N 5.64 3.44 2.39", "N 3.27 1.74 2.35", "N 0.93 0.05 2.37", "Ti 10.67 8.90 2.26", "Ti 8.33 7.22 2.10", "Ti 5.99 5.54 2.28", "Ti 3.62 3.86 2.37", "N 12.10 4.28 2.28", "N 9.75 2.61 2.39", "N 7.40 0.91 2.26", "Ti 12.42 6.38 2.32", "Ti 10.03 4.72 2.14", "Ti 7.70 3.01 2.24", "Ti 5.35 1.33 2.34", "Ti 11.77 2.17 2.31", "Ti 9.46 0.49 2.30", "N 6.59 9.73 4.49", "N 4.23 8.05 4.48", "N 10.69 8.88 4.46", "N 8.34 7.20 4.49", "N 5.98 5.53 4.47", "N 3.58 3.85 4.47", "Ti 8.66 9.28 4.48", "Ti 6.32 7.61 4.51", "Ti 3.90 5.95 4.47", "N 12.42 6.38 4.47", "N 10.06 4.70 4.45", "N 7.71 3.02 4.49", "N 5.34 1.33 4.48", "Ti 12.73 8.46 4.45", "Ti 10.36 6.79 4.46", "Ti 8.04 5.11 4.49", "Ti 5.67 3.44 4.49", "Ti 3.29 1.75 4.46", "Ti 0.91 0.07 4.49", "N 11.80 2.18 4.46", "N 9.45 0.49 4.46", "Ti 12.08 4.29 4.43", "Ti 9.74 2.62 4.46", "Ti 7.39 0.91 4.47", "N 8.65 9.29 6.55", "N 6.30 7.63 6.67", "N 3.90 5.96 6.64", "Ti 6.63 9.73 6.63", "Ti 4.19 8.05 6.58", "N 12.76 8.46 6.56", "N 10.37 6.76 6.65", "N 8.04 5.10 6.56", "N 5.65 3.44 6.62", "N 3.26 1.77 6.58", "N 0.92 0.07 6.59", "Ti 10.70 8.89 6.71", "Ti 8.37 7.19 6.81", "Ti 5.98 5.53 6.63", "Ti 3.56 3.87 6.58", "N 12.10 4.29 6.56", "N 9.75 2.61 6.58", "N 7.39 0.90 6.69", "Ti 12.41 6.37 6.66", "Ti 10.07 4.68 6.84", "Ti 7.73 3.00 6.69", "Ti 5.33 1.32 6.65", "Ti 11.79 2.22 6.62", "Ti 9.43 0.48 6.61", "N 6.58 9.74 8.62", "N 4.21 8.05 8.65", "N 10.82 8.81 8.61", "N 8.30 7.07 8.73", "N 5.96 5.53 8.68", "N 3.54 3.93 8.60", "Ti 8.33 9.83 9.69", "Ti 6.23 7.66 8.92", "Ti 3.91 5.93 8.90", "N 12.44 6.42 8.70", "N 10.10 4.67 8.79", "N 7.68 3.02 8.69", "N 5.20 1.44 8.61", "Ti 12.80 8.39 9.26", "Ti 10.37 6.88 9.30", "Ti 7.99 5.10 9.59", "Ti 5.64 3.42 8.90", "Ti 3.16 1.94 9.17", "Ti 0.90 0.09 8.78", "N 11.81 2.20 8.60", "N 9.47 0.39 8.59", "Ti 12.14 4.15 9.47", "Ti 9.69 2.62 9.51", "Ti 7.48 0.84 9.03", "O 22.75 18.69 11.11", "O 17.25 18.50 11.01", "O 18.13 15.96 10.83", "O 12.23 13.83 10.98", "O 21.11 15.62 11.08", "O 15.58 15.39 11.01", "O 22.84 11.39 10.61", "O 17.95 10.92 10.78", "Hf 19.37 14.86 12.00", "Hf 13.88 14.81 11.98", "Hf 20.85 9.15 12.05", "Hf 15.40 9.11 11.93", "Hf 21.79 17.15 12.20", "Hf 16.48 16.90 12.13", "Hf 22.52 12.20 12.39", "Hf 17.19 12.03 12.37", "O 20.30 16.06 13.32", "O 14.98 15.97 13.32", "O 21.01 10.94 13.03", "O 15.69 10.85 13.06", "O 18.64 13.35 13.27", "O 13.36 13.38 13.43", "O 19.62 8.28 13.50", "O 14.27 8.22 13.45", "O 21.28 13.43 13.48", "O 16.04 13.32 13.52", "O 16.94 8.43 13.39", "O 11.67 8.35 13.40", "O 22.95 15.82 13.46", "O 17.68 15.76 13.43", "O 18.33 10.89 13.68", "O 13.01 10.91 13.62", "Hf 24.44 17.05 14.56", "Hf 19.13 17.09 14.56", "Hf 19.92 12.05 14.41", "Hf 14.64 12.02 14.43", "Hf 22.56 14.31 14.91", "Hf 17.27 14.28 14.88", "Hf 18.19 9.27 14.90", "Hf 12.89 9.26 14.87", "O 24.20 15.39 15.71", "O 18.92 15.39 15.67", "O 19.90 10.33 15.59", "O 14.59 10.31 15.58", "O 20.36 17.99 15.97", "O 15.07 17.99 15.96", "O 21.15 12.93 15.98", "O 15.85 12.91 16.00", "O 22.99 17.97 16.06", "O 17.69 17.96 16.04", "O 18.50 12.91 15.95", "O 13.21 12.91 15.99", "O 21.59 15.43 16.28", "O 16.30 15.42 16.26", "O 22.53 10.34 16.33", "O 17.23 10.34 16.35", "Hf 19.94 14.31 17.05", "Hf 14.65 14.29 17.06", "Hf 20.81 9.28 17.06", "Hf 15.51 9.28 17.07", "Hf 21.72 17.10 17.51", "Hf 16.42 17.09 17.50", "Hf 22.55 12.04 17.48", "Hf 17.25 12.05 17.48", "O 20.02 16.02 18.20", "O 14.73 16.02 18.20", "O 20.83 10.99 18.17", "O 15.53 10.99 18.17", "O 18.68 13.43 18.51", "O 13.38 13.43 18.52", "O 19.54 8.40 18.56", "O 14.25 8.39 18.55", "O 21.33 13.44 18.61", "O 16.03 13.44 18.61", "O 16.89 8.40 18.60", "O 11.60 8.39 18.60", "O 22.66 16.02 18.94", "O 17.37 16.02 18.93", "O 18.17 10.99 18.97", "O 12.88 10.98 18.96", "Hf 24.37 17.09 19.65", "Hf 19.08 17.09 19.65", "Hf 19.90 12.05 19.64", "Hf 14.60 12.04 19.65", "Hf 22.60 14.31 20.08", "Hf 17.31 14.31 20.08", "Hf 18.17 9.27 20.08", "Hf 12.87 9.26 20.08", "O 24.31 15.38 20.79", "O 19.02 15.38 20.79", "O 19.89 10.33 20.76", "O 14.60 10.32 20.76", "O 20.35 17.96 21.11", "O 15.06 17.96 21.12", "O 21.17 12.92 21.13", "O 15.88 12.91 21.13", "O 23.00 17.97 21.20", "O 17.71 17.97 21.22", "O 18.53 12.92 21.17", "O 13.23 12.91 21.17", "O 21.66 15.38 21.52", "O 16.37 15.38 21.52", "O 22.53 10.32 21.55", "O 17.24 10.32 21.56", "Hf 19.96 14.31 22.23", "Hf 14.66 14.30 22.22", "Hf 20.81 9.27 22.25", "Hf 15.52 9.26 22.25", "Hf 21.74 17.10 22.67", "Hf 16.45 17.09 22.68", "Hf 22.55 12.03 22.67", "Hf 17.26 12.03 22.66", "O 20.08 15.98 23.47", "O 14.79 15.97 23.44", "O 20.83 10.97 23.39", "O 15.54 10.97 23.37", "O 18.69 13.44 23.68", "O 13.39 13.43 23.67", "O 19.56 8.40 23.74", "O 14.27 8.40 23.78", "O 21.32 13.41 23.76", "O 16.03 13.41 23.76", "O 16.92 8.40 23.73", "O 11.62 8.38 23.75", "O 22.77 16.01 24.02", "O 17.46 16.01 24.06", "O 18.18 11.00 24.15", "O 12.87 10.98 24.14", "Hf 24.41 17.09 24.81", "Hf 19.11 17.12 24.84", "Hf 19.88 12.06 24.86", "Hf 14.58 12.05 24.83", "Hf 22.53 14.34 25.17", "Hf 17.26 14.31 25.17", "Hf 18.13 9.29 25.30", "Hf 12.86 9.26 25.31", "O 24.03 15.58 26.26", "O 18.70 15.63 26.29", "O 19.76 10.40 26.11", "O 14.45 10.42 26.05", "O 20.35 18.08 26.21", "O 15.11 17.97 26.24", "O 21.10 12.96 26.33", "O 15.83 12.88 26.33", "O 23.03 18.02 26.30", "O 17.75 18.05 26.45", "O 18.50 13.09 26.28", "O 13.15 13.04 26.22", "O 21.40 15.43 26.41", "O 16.08 15.34 26.40", "O 22.35 10.37 26.69", "O 17.09 10.46 26.67", "Hf 19.91 14.50 27.59", "Hf 14.60 14.24 27.52", "Hf 20.84 9.11 27.33", "Hf 15.58 9.28 27.35", "Hf 22.50 16.59 27.74", "Hf 17.02 16.54 27.73", "Hf 22.51 12.16 27.67", "Hf 17.37 12.20 27.79", "O 20.80 16.01 28.72", "O 15.28 15.78 28.65", "O 20.52 9.92 29.12", "O 14.82 10.39 28.94", "O 19.13 12.90 28.71", "O 13.64 12.71 28.61", "O 18.26 8.13 28.90", "O 13.01 7.92 29.04", "O 1.06 0.39 10.53", "O 6.05 7.94 10.82", "O 6.43 0.34 10.49", "O 9.33 6.18 10.87", "O 10.89 3.09 10.82", "O 11.31 7.82 10.81", "O 5.56 3.30 10.68", "O 2.73 3.04 10.68", "O 4.05 5.35 28.90", "O 9.95 7.48 28.74", "O 8.53 0.79 29.24", "O 9.24 5.04 28.86", "O 1.93 3.29 28.91", "O 5.25 8.18 29.04", "O 3.31 0.75 29.20", "O 7.26 3.40 28.91"]}, "run_times": ["relaxation with r²SCAN (304 atoms): 142 s on 16 vCPUs (AMD EPYC).", "single point with r²SCAN (304 atoms): 661 s on 32 vCPUs (AMD EPYC).", "single point with HSE06 (304 atoms): 545 s on one H200.", "single point with LAK (304 atoms): 719 s on 32 vCPUs (AMD EPYC).", "single point with PBEsol (304 atoms): 434 s on 32 vCPUs (AMD EPYC)."]}